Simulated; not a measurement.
{"formula": "C14H12CaN2O10", "space_group": "P-1", "property": "point defect", "of": {"defect": "C vacancy", "site": ["C", "2i", 0.1688, 0.3845, 0.464]}, "method": {"name": "r²SCAN+rVV10 supercell at one k-point, searched from several starting structures in PBEsol, corrected for its size, and set against HSE06's band edges", "program": "VASP 6.6.1, with our DFT code for the band edges and the permittivity, and pydefect 0.10.1 for the correction"}, "notes": ["Only the nearest neighbours are listed, so longer bonds may be left out.", "The remaining notes are on the crystal's structure and ground state.", "The gap in r²SCAN+rVV10 is typically 20 to 30% too narrow, by our tests."], "caution": "Some of these results are doubtful; see the notes after them.", "values": {"stable_charges": null, "transition_levels": null, "formation_energy_with_fermi_level_at_valence_band_top_eV": null, "formation_energy_with_fermi_level_in_mid_gap_eV": null}, "structure": {"cell": {"a": 7.627, "b": 10.001, "c": 10.998, "alpha": 82.48, "beta": 83.14, "gamma": 90.43}, "sites": [["Ca", "2i", 0.2419, 0.4767, 0.041], ["C", "2i", -0.0019, 0.198, 0.5816], ["C", "2i", 0.0255, 0.2455, 0.6913], ["C", "2i", 0.0691, 0.2671, 0.4678], ["C", "2i", 0.125, 0.3635, 0.6894], ["C", "2i", 0.1588, 0.406, 0.8109], ["C", "2i", 0.1688, 0.3845, 0.464], ["C", "2i", 0.1948, 0.4307, 0.5745], ["C", "2i", 0.384, 0.7201, 0.8977], ["C", "2i", 0.3824, 0.9763, 0.8407], ["C", "2i", 0.3982, 0.0428, 0.373], ["C", "2i", 0.4259, 0.0922, 0.7581], ["C", "2i", 0.4445, 0.8497, 0.819], ["C", "2i", 0.4434, 0.1575, 0.2893], ["C", "2i", 0.4641, 0.9179, 0.3501], ["O", "2i", 0.0321, 0.4485, 0.8775], ["O", "2i", 0.1017, 0.2681, 0.1413], ["O", "2i", 0.1776, 0.0874, 0.96], ["O", "2i", 0.2215, 0.6993, 0.9293], ["O", "2i", 0.2792, 0.6154, 0.6605], ["O", "2i", 0.3095, 0.3876, 0.8448], ["O", "2i", 0.3091, 0.9177, 0.0506], ["O", "2i", 0.3372, 0.5812, 0.2037], ["O", "2i", 0.3758, 0.6044, 0.4689], ["O", "2i", 0.4979, 0.6343, 0.9242], ["N", "2i", 0.2813, 0.9936, 0.9586], ["N", "2i", 0.2911, 0.5587, 0.5677], ["H", "2i", 0.0234, 0.7273, 0.8723], ["H", "2i", 0.0275, 0.8102, 0.2202], ["H", "2i", 0.0465, 0.2317, 0.3818], ["H", "2i", 0.0798, 0.8939, 0.4144], ["H", "2i", 0.1434, 0.1912, 0.1017], ["H", "2i", 0.2239, 0.4423, 0.3773], ["H", "2i", 0.2846, 0.6599, 0.2332], ["H", "2i", 0.313, 0.0515, 0.4577], ["H", "2i", 0.3793, 0.1886, 0.782], ["H", "2i", 0.3961, 0.2554, 0.3079], ["H", "2i", 0.4293, 0.8281, 0.4153], ["H", "2i", 0.4654, 0.5942, 0.1998]], "relaxed_in": "r²SCAN+rVV10", "starting_structure": "a measured one from the Crystallography Open Database"}, "ground_state": {"method": "r²SCAN+rVV10", "program": "our DFT code", "energy_above_hull_meV_per_atom": 357, "magnetic_order": "none"}, "notes_on_the_results": {"notes": ["Charges from +2 to −2 were calculated, in a supercell of 156 atoms whose images lie 12.5 Å apart. There, at one mean-value k-point, away from Γ, VASP relaxed eleven defect structures with PBEsol, and then, with r²SCAN+rVV10, the best at each charge that the defect held. A relaxation stops, often at its first step in the second functional, once it is predicted to gain under 4 meV more in the first or 8 meV in the second, and that gain is counted. One that runs out of steps may have up to 50 meV left. The size correction (after Kumagai and Oba) uses a static permittivity of 3.7 to 5.7 by axis. Of two sites it is on the one that is lowest at a charge of 0, by 0.02 eV in PBEsol. Its other charges were started only there, and on another site its levels may differ. Of the 14 sites that C has, only three were calculated.", "The band edges are HSE06's, by our DFT code, 3.7 eV apart. Aligned by the mean electrostatic potential, HSE06's valence-band top lies 0.60 eV below r²SCAN+rVV10's, and its conduction-band bottom 0.46 eV above r²SCAN+rVV10's, whose gap is 2.68 eV with the supercell's settings. Unless it is said below, a deep level stays put while those edges move, so its depth changes by that edge's shift.", "The defect's levels aren't settled, since at a charge of +2, −1 and −2 a run didn't finish or didn't settle.", "The study goes on without counting those runs of the defect, so none of the numbers below is settled. That leaves no calculated state at a charge of +2 and −2, though one there may be stable. It may lie far lower, so any formation energy below may be far too high, and any charge beyond those that were calculated is a guess. As the Fermi level rises through the gap, the defect's charge goes from 0 to −1. (0/−1) lies 3.43 eV above the valence-band top and 0.31 eV below the conduction-band bottom. But one of the defect's orbitals is on the border between those that move with their band edge and those that don't, which leaves its acceptor level (between 3.43 and 3.74 eV above the valence-band top) and its deepest level (between 0.00 and 0.31 eV from the nearer band edge) unsettled.", "At a charge of 0, one H atom nearby moves 1.9 Å, into the empty site, and then has 1 C at 1.10 Å, while 3 other H atoms move 1.0 to 1.2 Å, and 3 atoms have between them formed 1 C–H bond of 1.10 Å and 1 C–C bond of 1.49 Å. At a charge of −1, with one unpaired electron and 43% of the atoms' spin on four C, two N and one O, one H atom nearby moves 1.9 Å, into the empty site, and then has 1 C at 1.10 Å, while 2 other H atoms move 1.2 Å, and 3 atoms have between them formed 1 C–H bond of 1.10 Å and 1 C–C bond of 1.49 Å.", "Formation energy, not settled: 0.55 eV with the Fermi level in mid-gap (0.55 eV at the valence-band top and 0.25 eV at the conduction-band bottom), with a chemical potential, counted from the element at 0 K, of 0.00 eV for C, in equilibrium with elemental C, solid CaCO₃ from the Materials Project, solid CaCO₃·6H₂O from the Materials Project, solid NH₄HCO₃ from the Materials Project and solid CO₂ from the Materials Project. By these energies the crystal can't form from H₂, N₂ and O₂ at 1000 K and 1 bar (−0.71 eV for H, −1.03 eV for N and −1.10 eV for O), so, of the growths that its competing phases allow, the one that needs the least of those gases is taken, whether or not it is the best. These energies put the crystal 357 meV per atom above its competing phases of other formulas, so it is taken as level with them, which narrows the chemical potentials' range or fixes them.", "At a charge of −1 the defect can capture a hole from the valence-band top, which frees 3.43 eV. Its luminescence isn't settled, since its level (0/−1) turns on whether one of its orbitals moves with a band edge, which is in doubt, so these numbers are only for information. The atoms then move, by 1.3 amu^½ Å in mass-weighted distance, and give 0.28 eV to phonons, so the emission peaks at 3.15 eV. Of that relaxation, 0.19 eV is the correction for the cell's size, mostly for the ions' polarisation beyond it. The motion and its forces are only those within the cell. By the forces that set off that motion, the phonons' mean energy is 138 meV, and so the Huang–Rhys factor is 2.0. That makes the band 0.46 eV wide at half its height in the cold, and 0.47 eV at 300 K. The two states' parabolas cross 8.8 eV up, which is the classical barrier to capture without light. Any error in HSE06's gap passes into these energies.", "At a charge of +2, −1 and −2 at least one starting structure didn't settle, or rearranged the whole cell, and is left out. It didn't settle on every site, so a lower one may have been missed."], "on_the_method": {"known_error": "This sort of defect wasn't checked systematically, but donors' levels deeper than 0.1 eV were 0.4 eV from measured ones on average, and anion vacancies' 0.6 eV; formation energies were 0.5 eV off for Schottky and Frenkel pairs, nearly all in halides, and a like calculation of neutral oxygen vacancies was 0.8 eV off."}}, "run_times": {"this_property": ["Our DFT code, r²SCAN single point, 2 runs (78 atoms): 13 s (12 k-points) and 26 s (48 k-points) on 16 vCPUs (AMD EPYC).", "Our DFT code, r²SCAN single point with band energies, 3 runs (78 atoms): from 13 s (24 k-points, bands at 4 k-points) to 58 s (12 k-points, bands at 83 k-points) on 16 vCPUs (AMD EPYC), summing to 92 s.", "Our DFT code, HSE06 single point with band energies (78 atoms, 12 k-points, bands at 2 k-points): 5.1 min on 32 vCPUs (Intel Xeon).", "Our DFT code, r²SCAN DFPT Γ-point phonons, permittivity and Born charges with their ground state (78 atoms, 24 k-points, further k-points of its own for the field's response): 5.2 min on 16 vCPUs (AMD EPYC).", "pydefect, finite-size charge corrections, 7 runs: 2 to 3 s each on 4 vCPUs, summing to 18 s.", "Its runs, timed or not, include those on the perfect crystal, and any on an element, but not those behind its hull of competing phases."]}}